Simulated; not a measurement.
{"formula": "Hf2Pt2InBi", "space_group": "I-42d", "property": "electric field gradients and quadrupole couplings", "method": {"name": "r²SCAN", "program": "dft", "known_error": "In our tests on 74 crystals, 83 quadrupole couplings of various elements lay typically 10% from the measured ones, and within 25% four times in five, though small ones can be far off."}, "notes": ["The gradients are for atoms at rest. Vzz is the tensor's principal value of largest size. A coupling is the size of eQVzz/h, for the isotope's tabulated quadrupole moment Q (Stone, IAEA, INDC(NDS)-0833, 2021, and for Bi arXiv:2503.19488). The gradients are calculated with harder PAW data than usual, which can change the gradients at elements other than Bi by about a tenth.", "Spin–orbit coupling is left out, which can move the gradients at and beside Hf, Pt, In and Bi. In our tests it moved some heavy elements' by next to nothing, and Bi's in Bi₂Se₃ by over half.", "The remaining notes are on the crystal's structure and ground state.", "In an intermetallic compound, boride, carbide or silicide of a transition metal, the gap in r²SCAN can be too wide as well as too narrow.", "With spin–orbit coupling a gap in r²SCAN is usually too narrow, so it needn't be nearer the real one than the gap without."], "caution": "Some of these results are doubtful; see the notes after them.", "structure": {"cell": {"a": 6.408, "c": 12.845}, "sites": [["Hf", "8c", 0, 0, 0.2445], ["Pt", "8d", 0.2455, 0.25, 0.125], ["In", "4a", 0, 0, 0], ["Bi", "4b", 0, 0, 0.5]], "relaxed_in": "r²SCAN", "starting_structure": "a calculated one from the Open Quantum Materials Database"}, "values": {"sites": {"Hf": {"Vzz_1e21_V_per_m2": -8.52, "asymmetry": 0.96, "isotope": "177Hf", "quadrupole_coupling_size_MHz": 694, "highest_NQR_line_MHz": 134}, "Pt": {"Vzz_1e21_V_per_m2": null}, "In": {"Vzz_1e21_V_per_m2": -1.15, "asymmetry": 0.0, "isotope": "115In", "quadrupole_coupling_size_MHz": 21.4, "highest_NQR_line_MHz": 3.57}, "Bi": {"Vzz_1e21_V_per_m2": 5.12, "asymmetry": 0.0, "Vzz_axis": "along c", "isotope": "209Bi", "quadrupole_coupling_size_MHz": 52.2, "highest_NQR_line_MHz": 8.7}}}, "ground_state": {"method": "r²SCAN", "program": "dft", "energy_above_hull_meV_per_atom": 0, "magnetic_order": "none"}, "notes_on_the_results": {"notes": ["In 10²¹ V/m², Vzz comes out as −19.8 (asymmetry 0.73) at Pt. That isn't given as a value, since it's what is left of large parts that cancel, on which our codes have disagreed.", "By Löwdin's projections, Bi's p orbital along the axis of Vzz holds 1.20 electrons, and the two across it 1.20 each on average. These counts move charge from anions to cations, so they compare only between sites with like neighbours, and to about 0.03 electron. In our tests an imbalance of under 0.2 electron followed the gradient poorly.", "Where the asymmetry is near 1, Vzz's sign and axis say little."]}, "run_times": {"this_property": ["r²SCAN single point with electric field gradients (12 atoms, 147 k-points, 800 eV cutoff): 65 s on 4 vCPUs (AMD EPYC).", "r²SCAN single point (12 atoms, 147 k-points): 31 s on 4 vCPUs (AMD EPYC).", "Together these used 6.4 vCPU-minutes."]}}